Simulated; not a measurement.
{"conductor": "Ir (fcc)", "grain_boundary": "asymmetric 35.4° boundary (1 -4 1)/(-11 -4 5) (Σ27)", "guest": "O", "series": ["One O atom in each repeat of the asymmetric 35.4° boundary (1 -4 1)/(-11 -4 5) (Σ27) of Ir (fcc)"], "method_of_the_energies": "Plane-wave PAW DFT in our DFT code, at 0 K, without vibrations or spin–orbit coupling. The periodic cell has 200 atoms, and two boundaries about 15 Å apart, which an inversion makes alike. r²SCAN relaxed its atoms (to 0.015 eV/Å, on a coarser mesh, and without the program's test for saddles) and its third vector. The energies are single points on a mesh of 22 k-points in the whole zone, in a single layer along the normal, with a Gaussian smearing of 0.15 eV extrapolated to none, and with the search for lower electronic states on. Those in PBEsol and RPBE are on r²SCAN's structures, scaled evenly to each method's own bulk volume. The plane waves fade out smoothly around 570 eV in r²SCAN, 510 eV in PBEsol and 510 eV in RPBE. The segregation energy is the cost of moving the guest to the boundary from the perfect crystal, so a negative one favours the boundary. In the perfect crystal the guest has the lowest of 4 forms that r²SCAN relaxed, in holes that a learned potential proposed or in an atom's place. That cell is fixed, and has 144 sites and 70 k-points. Any of the host's atoms that are gained or lost count at the bulk's energy. The clean boundary has the same cutoffs and k-points.", "method_of_the_resistance": "Landauer transmission at zero bias between two semi-infinite perfect crystals, from plane-wave PAW DFT in our DFT code, in r²SCAN, PBEsol, LAK (the meta-GGA of Lebeda, Aschebrock and Kümmel) and PBEsol+SOC (with spin–orbit coupling), all on one structure. The junction's potential comes from a slab of 298 atoms, with about 15 Å or more of each crystal, k-points that span 38 Å or more, a Gaussian smearing of 0.1 eV and no search for lower electronic states. Each crystal's potential comes from a bulk run of its own. The plane waves fade out smoothly around 570 eV in r²SCAN, 510 eV in PBEsol, 570 eV in LAK and 510 eV in PBEsol+SOC. The conductance per area, G, is averaged over the electrons' energies at 300 K, with the atoms at rest, and is summed over 50 inequivalent k-points in r²SCAN, on a fixed mesh of 12×8. With G₁ and G₂ the perfect crystals' ballistic conductances, the specific resistance is 1/G − (1/G₁ + 1/G₂)/2, a formula that takes the arriving electrons' directions to be randomised. 1 fΩ m² is 10⁻¹⁵ Ω m². The junction is one boundary of the periodic cell, cut midway to the next on each side, and not relaxed again. The program's second, refined self-consistent run was left out.", "structure_found_by": "The clean boundary is the lowest that r²SCAN relaxed after a search on learned potentials. The learned potential PET-MAD relaxed one O atom in each of 173 of the boundary's holes, which gave 123 unlike sites that lie within 4 Å of its plane and beside a disturbed atom. This series takes that potential's three lowest, and others spread evenly over its ranks. This one was number 3 from the lowest, and r²SCAN relaxed it, with no annealing. The guests repeat with the cell.", "tests": "For three lone O and C atoms at such boundaries in Ru and Cu, finer meshes at the boundary changed the segregation energy by at most 0.025 eV (2.5%). A finer sum over k-points, with 15 Å of each crystal in place of 11, changed the added resistance by at most 3% of itself. Thicker grains weren't tested with a guest. Without one, grains about 1.7 times as thick changed the resistance by 7% in MoSi2, by 4% in Cu and by under 2% in seven other conductors. On 15 ordered grain boundaries in 11 conductors, 25 Å of each crystal in the slab changed the resistance by at most 0.5%. As a second code, SIESTA with TBtrans repeated 21 of our smaller general boundaries and faults in PBEsol, on the same structures and by the same formula. Of those, 9 had guests, and all were drawn at random. Our DFT code's whole resistance differed from SIESTA's by a median 0.9%, and by at most 19%.", "lab_check": "We found no usable measurement of what a known amount of an impurity adds to a boundary's resistance. On elemental metals' clean boundaries this method missed its lab check, as in earlier studies, since real polycrystals resisted up to several times as much. These energies haven't been compared with measurements.", "geometry": {"chosen": "At random, from the boundaries with unlike planes on the two sides that fit a small periodic cell, are turned by over 15° and lie over 10° from a symmetric one, leaving out those near Σ3 to Σ11. It stands for a general boundary, but isn't a draw from a real film's.", "lower grain": {"plane": "(1 -4 1)", "along_x": "[1 0 -1]"}, "upper grain": {"plane": "(-11 -4 5)", "along_x": "[1 -4 -1]"}, "disorientation_deg": 35.4, "that_smallest_equivalent_rotation's_axis_from_the_boundary's_normal_deg": 18, "sigma": 27, "largest_strain_of_either_grain_in_the_plane_percent": 0.0, "r²SCAN_lattice_constants_A": [3.845, 3.845, 3.845]}, "doubts": ["Some of these results are doubtful; see the notes after them."], "guests_per_nm2": 1.06, "segregation_energy_eV": {"r²SCAN": -2.33, "PBEsol": -2.51, "RPBE": -2.11}, "resistance": {"r²SCAN": {"specific_resistance_fOhm_m2": 0.623, "conductance_per_fOhm_m2": 0.8974, "perfect_crystal's_ballistic_conductance_per_fOhm_m2": {"lower grain": 2.06, "upper grain": 2.02}, "percent_of_channels_reflected": {"lower grain": 56.3, "upper grain": 55.5}, "percent_that_must_reflect_for_want_of_a_channel_at_the_same_wavevector_of_this_cell": {"lower grain": 5.0, "upper grain": 3.0}, "change_in_the_resistance_on_every_other_k_point_percent": 0.3}, "PBEsol": {"specific_resistance_fOhm_m2": 0.61, "conductance_per_fOhm_m2": 0.9112, "perfect_crystal's_ballistic_conductance_per_fOhm_m2": {"lower grain": 2.07, "upper grain": 2.03}, "percent_of_channels_reflected": {"lower grain": 55.9, "upper grain": 55.2}, "percent_that_must_reflect_for_want_of_a_channel_at_the_same_wavevector_of_this_cell": {"lower grain": 5.0, "upper grain": 3.0}, "change_in_the_resistance_on_every_other_k_point_percent": 0.1}, "LAK": {"specific_resistance_fOhm_m2": 0.652, "conductance_per_fOhm_m2": 0.8686, "perfect_crystal's_ballistic_conductance_per_fOhm_m2": {"lower grain": 2.02, "upper grain": 1.98}, "percent_of_channels_reflected": {"lower grain": 57.0, "upper grain": 56.2}, "percent_that_must_reflect_for_want_of_a_channel_at_the_same_wavevector_of_this_cell": {"lower grain": 5.0, "upper grain": 3.0}, "change_in_the_resistance_on_every_other_k_point_percent": 0.8}, "PBEsol+SOC": {"specific_resistance_fOhm_m2": 0.644, "conductance_per_fOhm_m2": 0.8609, "perfect_crystal's_ballistic_conductance_per_fOhm_m2": {"lower grain": 1.94, "upper grain": 1.93}, "percent_of_channels_reflected": {"lower grain": 55.6, "upper grain": 55.3}, "percent_that_must_reflect_for_want_of_a_channel_at_the_same_wavevector_of_this_cell": {"lower grain": 4.0, "upper grain": 3.0}, "change_in_the_resistance_on_every_other_k_point_percent": -0.3}}, "its_range_across_methods_as_percent_of_their_mean": 6.7, "resistivity_that_one_such_boundary_across_a_line_every_10_nm_would_add_uOhm_cm": {"r²SCAN": 6.23, "PBEsol": 6.1, "LAK": 6.52, "PBEsol+SOC": 6.44}, "the_clean_boundary": {"r²SCAN_energy_J_m2": 1.98, "specific_resistance_fOhm_m2": {"r²SCAN": 0.622, "PBEsol": 0.611, "LAK": 0.649, "PBEsol+SOC": 0.649}}, "added_resistance": {"fOhm_m2": {"r²SCAN": 0.001, "PBEsol": -0.001, "LAK": 0.003, "PBEsol+SOC": -0.005}, "as_percent_of_the_clean": {"r²SCAN": 0.1, "PBEsol": -0.1, "LAK": 0.4, "PBEsol+SOC": -0.7}, "agreement": "It's within our margin of 1.5% in every method.", "fOhm_m2_on_every_other_k_point": {"r²SCAN": -0.006, "PBEsol": -0.007, "LAK": -0.004, "PBEsol+SOC": -0.008}}, "the_boundary": {"about": "In r²SCAN, against the perfect crystal with as many atoms. An atom is disturbed if its dozen or so nearest neighbours lie, as a root mean square, over 0.27 Å from their places on either side. Those counts, the distances and the holes are of the host's atoms alone. A guest's neighbours reach to 1.25 times its shortest bond to another element, allowing for the atoms' sizes.", "guests": [{"height_over_the_boundary's_plane_A": 0.3, "neighbours_A": [["Ir", 2.01], ["Ir", 2.08], ["Ir", 2.13], ["Ir", 2.21]], "Voronoi_volume_A3": 13.4, "Bader_charge_e": -0.92}], "the_guest_in_the_bulk": {"sort": "in an atom's place", "neighbours_A": [["Ir", 1.98], ["Ir", 1.98], ["Ir", 1.98]], "Voronoi_volume_A3": 13.6, "Bader_charge_e": -0.85}, "farthest_that_a_host_atom_moved_A": 1.2, "with_the_guests": {"repeat's_area_A2": 94.1, "excess_volume_A3_per_A2": 0.42, "disturbed_atoms_per_nm2": 36.1, "thickness_of_their_layer_A": 6.1, "change_in_pairs_within_3.28_A_per_nm2": {"Ir–Ir": -26.6}, "shortest_distances_A": {"Ir–Ir": {"here": 2.49, "in_the_bulk": 2.72}}, "roomiest_hole's_distance_to_its_atoms_A": {"here": 2.2, "in_the_bulk": 1.92}}, "clean": {"repeat's_area_A2": 94.1, "excess_volume_A3_per_A2": 0.39, "disturbed_atoms_per_nm2": 39.3, "thickness_of_their_layer_A": 6.6, "change_in_pairs_within_3.28_A_per_nm2": {"Ir–Ir": -24.4}, "shortest_distances_A": {"Ir–Ir": {"here": 2.48, "in_the_bulk": 2.72}}, "roomiest_hole's_distance_to_its_atoms_A": {"here": 2.18, "in_the_bulk": 1.92}}}, "structure": {"repeat_in_the_plane_A": [[8.1564, 0.0, 0.0], [2.7188, 11.5349, 0.0]], "lower_crystal": {"fills_the_heights_below_A": 0.0, "vectors_A": [[-2.7188, 0.0, 0.0], [0.0, -11.5349, 0.0], [1.3594, -4.4858, 0.4531]], "atoms_A": [["Ir", 3.399, 2.243, -0.227]]}, "atoms_between_A": [["Ir", 7.487, 9.307, 0.252], ["Ir", 10.217, 9.3, 0.252], ["Ir", 4.748, 9.315, 0.264], ["Ir", 6.117, 4.78, 0.625], ["Ir", 8.826, 4.812, 0.67], ["Ir", 3.4, 4.807, 0.676], ["Ir", 4.773, 0.322, 1.117], ["Ir", 2.019, 0.319, 1.14], ["Ir", 7.482, 0.322, 1.159], ["Ir", 8.84, 7.391, 1.594], ["Ir", 6.122, 7.385, 1.608], ["Ir", 3.401, 7.397, 1.635], ["Ir", 4.77, 2.856, 1.984], ["Ir", 7.468, 2.866, 1.994], ["Ir", 2.02, 2.871, 2.011], ["Ir", 8.869, 9.918, 2.495], ["Ir", 6.108, 9.933, 2.501], ["Ir", 3.415, 9.951, 2.565], ["Ir", 4.774, 5.444, 2.899], ["Ir", 7.47, 5.46, 2.906], ["Ir", 2.01, 5.441, 2.91], ["Ir", 3.354, 0.922, 3.392], ["Ir", 6.157, 0.95, 3.413], ["Ir", 0.687, 0.936, 3.468], ["Ir", 7.481, 8.027, 3.885], ["Ir", 2.022, 8.021, 3.911], ["Ir", 4.769, 8.005, 3.936], ["Ir", 3.414, 3.502, 4.188], ["Ir", 8.762, 3.517, 4.25], ["Ir", 6.129, 3.554, 4.265], ["Ir", 7.498, 10.56, 4.643], ["Ir", 10.214, 10.578, 4.836], ["Ir", 4.738, 10.541, 4.929], ["Ir", 3.395, 6.091, 5.055], ["Ir", 8.784, 6.125, 5.2], ["Ir", 6.138, 6.127, 5.224], ["Ir", 4.766, 1.666, 5.497], ["Ir", 2.163, 1.595, 5.675], ["Ir", 7.355, 1.725, 5.737], ["Ir", 6.12, 8.633, 6.225], ["Ir", 1.996, 4.128, 6.25], ["Ir", 3.237, 8.479, 6.283], ["Ir", 4.752, 4.166, 6.454], ["Ir", 7.392, 4.286, 6.59], ["Ir", 8.709, 9.687, 6.737], ["Ir", 6.62, 11.265, 6.932], ["O", 0.668, 1.568, 7.195], ["Ir", 9.059, 7.327, 7.458], ["Ir", 3.158, 5.967, 7.56], ["Ir", 7.616, 0.056, 7.737], ["Ir", 4.491, 10.266, 7.754], ["Ir", 5.423, 1.848, 8.006], ["Ir", 3.19, 3.326, 8.362], ["Ir", 6.812, 6.319, 8.406], ["Ir", 9.094, 4.839, 8.488], ["Ir", 4.642, 7.837, 8.612], ["Ir", 2.254, 9.237, 8.794], ["Ir", 8.139, 10.801, 8.997], ["Ir", 3.198, 0.79, 9.173], ["Ir", 0.957, 2.259, 9.271], ["Ir", 6.821, 3.774, 9.306], ["Ir", 4.588, 5.281, 9.581], ["Ir", 2.25, 6.768, 9.806], ["Ir", 8.121, 8.237, 9.847], ["Ir", 5.909, 9.74, 10.035], ["Ir", 3.627, 11.214, 10.099], ["Ir", 6.818, 1.209, 10.248], ["Ir", 4.593, 2.686, 10.485], ["Ir", 2.278, 4.166, 10.675], ["Ir", 8.161, 5.7, 10.804], ["Ir", 5.918, 7.166, 10.894], ["Ir", 3.641, 8.659, 11.073], ["Ir", 9.53, 10.158, 11.216], ["Ir", 4.56, 0.121, 11.394], ["Ir", 2.268, 1.602, 11.537], ["Ir", 8.152, 3.098, 11.644], ["Ir", 5.919, 4.609, 11.825], ["Ir", 3.638, 6.099, 11.983], ["Ir", 9.511, 7.619, 12.166], ["Ir", 7.263, 9.099, 12.28], ["Ir", 4.998, 10.592, 12.427], ["Ir", 8.168, 0.545, 12.56], ["Ir", 5.928, 2.047, 12.734], ["Ir", 3.646, 3.532, 12.888], ["Ir", 1.365, 5.038, 13.043], ["Ir", 7.26, 6.541, 13.207], ["Ir", 5.006, 8.029, 13.331], ["Ir", 2.739, 9.524, 13.483], ["Ir", 8.63, 11.023, 13.635], ["Ir", 3.638, 0.982, 13.797], ["Ir", 1.36, 2.474, 13.93], ["Ir", 7.278, 3.968, 14.106], ["Ir", 5.006, 5.454, 14.235], ["Ir", 2.729, 6.96, 14.377], ["Ir", 8.625, 8.461, 14.57], ["Ir", 6.356, 9.953, 14.698], ["Ir", 4.091, 11.44, 14.831], ["Ir", 7.272, 1.404, 15.007], ["Ir", 5.012, 2.893, 15.143], ["Ir", 2.737, 4.388, 15.291]], "upper_crystal": {"fills_the_heights_above_A": 15.378, "vectors_A": [[8.1564, 0.0, 0.0], [2.7188, 11.5349, 0.0], [-2.2657, 1.4953, 0.151]], "atoms_A": [["Ir", 2.735, 4.394, 15.302]]}}, "notes_on_the_results": {"doubts": ["The host has changed its form, which the added resistance includes. With the guests taken out again, r²SCAN relaxes it to 0.42 eV a repeat above the clean form, where it has 0.636 fΩ m² against the clean form's 0.622."]}, "run_times": ["relaxations of the guest in the boundary's holes, on the learned potential PET-MAD (200 atoms): 585 s on 32 vCPUs (Intel Xeon).", "r²SCAN relaxation of the boundary with its guest, in our DFT code (200 atoms): 20 s on one H100.", "r²SCAN relaxation of the clean boundary, in our DFT code (198 atoms): 70 s on 32 vCPUs (AMD EPYC).", "relaxations of the guest in the perfect crystal's holes, on the learned potential PET-MAD (145 atoms): 149 s on 32 vCPUs (AMD EPYC).", "r²SCAN relaxation of the guest in the perfect crystal, in our DFT code, 4 runs (144 to 145 atoms): 18 to 30 s each on one H200.", "r²SCAN single point of the perfect supercell, in our DFT code, 2 runs (144 atoms): 12 to 70 s each on one H200.", "r²SCAN single point of the guest in the perfect crystal, in our DFT code (144 atoms): 111 s on one H200.", "PBEsol relaxation of the bulk, in our DFT code (1 atoms): 6 s on 16 vCPUs (AMD EPYC).", "PBEsol single point of the guest in the perfect crystal, in our DFT code (144 atoms): 69 s on one H200.", "PBEsol single point of the perfect supercell, in our DFT code (144 atoms): 47 s on one H200.", "RPBE relaxation of the bulk, in our DFT code (1 atoms): 9 s on 16 vCPUs (AMD EPYC).", "RPBE single point of the guest in the perfect crystal, in our DFT code (144 atoms): 69 s on one H200.", "RPBE single point of the perfect supercell, in our DFT code (144 atoms): 40 s on one H200.", "r²SCAN single point of the bicrystal with its guests, in our DFT code (200 atoms): 109 s on one H100.", "r²SCAN single points of the grains' perfect crystals, in our DFT code (1 atoms): 15 s on one H200.", "PBEsol single point of the bicrystal with its guests, in our DFT code (200 atoms): 1,388 s on 32 vCPUs (AMD EPYC 9755).", "PBEsol single points of the grains' perfect crystals, in our DFT code (1 atoms): 12 s on one H100.", "RPBE single point of the bicrystal with its guests, in our DFT code (200 atoms): 745 s on 32 vCPUs (Intel Xeon).", "RPBE single points of the grains' perfect crystals, in our DFT code (1 atoms): 11 s on one H100.", "r²SCAN single point of the bicrystal, in our DFT code (198 atoms): 78 s on one H200.", "PBEsol single point of the bicrystal, in our DFT code (198 atoms): 35 s on one H100.", "RPBE single point of the bicrystal, in our DFT code (198 atoms): 37 s on one H100.", "r²SCAN transmission in our DFT code, 3 runs (297 to 298 atoms): 262 to 282 s each on one H100.", "PBEsol transmission in our DFT code, 2 runs (297 to 298 atoms): 220 to 238 s each on one H100.", "LAK transmission in our DFT code, 2 runs (297 to 298 atoms): 265 to 286 s each on one H100.", "transmission in our DFT code, with no result as it ran out of memory, 2 runs: 144 to 172 s each on one H100.", "PBEsol+SOC transmission in our DFT code, in which at least one calculation stopped for want of memory, 2 runs: 3 to 10 s each on 32 vCPUs (AMD EPYC, Intel Xeon).", "PBEsol+SOC transmission in our DFT code, 2 runs (297 to 298 atoms): 2,487 to 2,549 s each on one H100.", "r²SCAN relaxation of the boundary with its guests taken out again, in our DFT code (198 atoms): 155 s on 32 vCPUs (AMD EPYC)."]}